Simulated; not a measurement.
{"formula": "BaPbF6", "space_group": "R-3", "property": "point defect", "of": {"defect": "Al on Pb's site"}, "method": {"name": "HSE06 supercell at one k-point, with the atoms held where r²SCAN left them after a search in PBEsol, and corrected for its size", "program": "VASP 6.6.1, with our DFT code for the band gap and the permittivities, and pydefect 0.10.1 for the correction", "known_error": "Only two deep acceptors' levels were checked, which were 0.06 and 0.13 eV deeper than measured; it binds localised holes less deeply than our study in r²SCAN, by up to 2 eV in the widest gaps."}, "notes": ["Charges from +1 to −1 were calculated, in a supercell of 64 atoms whose images lie 10.0 Å apart. There, at one mean-value k-point, away from Γ, VASP relaxed nine defect structures with PBEsol, and then, with r²SCAN, the best at each charge that the defect held. A relaxation stops, often at its first step in the second functional, once it is predicted to gain under 4 meV more in the first or 8 meV in the second, and that gain is counted. One that runs out of steps may have up to 50 meV left. The size correction (after Kumagai and Oba) uses a static permittivity of 9.2 to 9.9 by axis.", "Only the nearest neighbours are listed, so longer bonds may be left out.", "In such a compound of Pb, HSE06's gap may be too wide as well as too narrow, and the levels' depths err with it.", "The remaining notes are on the crystal's structure and ground state.", "The gap of a halide in r²SCAN is typically 25 to 35% too narrow, by our tests."], "caution": "Some of these results are doubtful; see the notes after them.", "values": {"host_band_gap_eV": 5.36, "stable_charges": [0, -1], "further_charges_may_be_stable": true, "transition_levels": [{"charges": "0/-1", "above_valence_band_eV": 1.81, "below_conduction_band_eV": 3.55}]}, "structure": {"cell": {"a": 7.449, "c": 7.517}, "sites": [["Ba", "3a", 0, 0, 0], ["Pb", "3b", 0, 0, 0.5], ["F", "18f", 0.059, 0.2379, 0.6768]], "relaxed_in": "r²SCAN", "starting_structure": "a calculated one from the Materials Cloud three-dimensional crystals database, as copied in the data set Massive Atomic Diversity"}, "ground_state": {"method": "r²SCAN", "program": "our DFT code", "energy_above_hull_meV_per_atom": 0, "magnetic_order": "none"}, "notes_on_the_results": {"notes": ["VASP then ran HSE06 on two of the defect's structures and on the perfect cell, with the atoms held. Those are the states that were stable in r²SCAN or might become so, and the hybrid hasn't tested any other charge. The valence-band top is the perfect cell's highest level, moved by r²SCAN's step from its k-point to the true top, and the gap of 5.4 eV is HSE06's by our DFT code. These values leave out spin–orbit coupling, which widens the ground state's gap by 0.02 eV.", "As the Fermi level rises through the gap, the defect's charge goes from 0 to −1. (0/−1) lies 1.81 eV above the valence-band top and 3.55 eV below the conduction-band bottom. No positive state was found to be stable in the gap (but no starting structure put a second hole into the first one's distortion).", "Counting from the valence-band top, the study from r²SCAN's energies, in the same gap, has (0/−1) at 3.10 eV. That study's energy at a charge of 0 isn't plain r²SCAN's, whose self-interaction tends to spread a carrier. The trapped hole's energy is taken from its orbital, as calculated in the same structure without that carrier.", "At a charge of −1, it has 6 F at 1.83 Å, where Pb had 6 F at 2.08 Å. At a charge of 0, with one unpaired electron and 96% of the atoms' spin on two F, it has 6 F at 1.77 to 1.91 Å, where Pb had 6 F at 2.08 Å.", "At a charge of 0, HSE06 leaves a force of 1.1 eV/Å, net of any in the perfect cell, on an atom, so that state might gain up to some tenths of an eV by relaxing. With self-interaction taken out, the study in r²SCAN traps a hole 3.10 eV from the valence-band top, at a charge of 0. Methods can differ by half an eV or more on such a carrier, even on one structure."]}, "run_times": {"this_property": ["Our DFT code, r²SCAN single point (8 atoms, 81 k-points): 6 s on 4 vCPUs (AMD EPYC).", "Our DFT code, HSE06 single point with band energies (8 atoms, 54 k-points, bands at 2 k-points): 19 s on 16 vCPUs (AMD EPYC).", "Our DFT code, r²SCAN single point with band energies (8 atoms, 160 k-points, bands at 4 k-points): 8 s on 4 vCPUs (AMD EPYC).", "Our DFT code, r²SCAN DFPT Γ-point phonons, permittivity and Born charges with their ground state (8 atoms, 81 k-points, further k-points of its own for the field's response): 16 s on 16 vCPUs (AMD EPYC).", "pydefect, finite-size charge corrections, 16 runs: 2 to 3 s each on 4 vCPUs, summing to 35 s.", "Its runs, timed or not, include those on the perfect crystal, and the semilocal search for the defect's structures."]}}